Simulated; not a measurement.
{"material": "amorphous Co₅₆Zr₁₇B₁₅Fe₁₂", "nominal_atomic_percent": {"B": 15.0, "Co": 56.0, "Fe": 12.0, "Zr": 17.0}, "how_its_cells_were_made": "The learned potential PET-OMat-S 1.0 cooled 4 melts of about 100 atoms (starting temperature 3200 to 3500 K) at 87 to 97 K/ps, with its pressure corrected to DFT's, to 45% of their starting temperature, and then to 300 K in a few ps. VASP, in r²SCAN at one k-point, with collinear spin from a ferromagnetic start, then relaxed each glass's atoms and volume at 0 K. So fast a quench leaves more disorder than a real glass has, and the composition may really crystallise or unmix.", "cell": "Number 3 of 4. One cell's values scatter about the glass's.", "atoms_in_the_cell": {"B": 15, "Co": 55, "Fe": 12, "Zr": 17}, "structure": {"method": "A learned potential's quench, relaxed in r²SCAN by VASP.", "cubic_cell_side_angstrom": 10.607, "positions_angstrom": {"B": [[7.52, 7.98, 7.37], [6.72, 2.98, 6.28], [2.0, 8.29, 8.27], [1.86, 4.79, 9.22], [1.85, 9.39, 1.6], [7.67, 0.12, 10.38], [0.14, 8.84, 4.97], [10.1, 5.96, 0.57], [2.99, 0.58, 9.92], [4.18, 5.91, 3.99], [7.55, 4.64, 5.75], [10.24, 2.11, 5.15], [9.48, 0.25, 7.71], [8.2, 7.08, 8.76], [5.42, 4.59, 8.97]], "Co": [[3.48, 7.72, 4.32], [6.68, 1.81, 0.29], [7.4, 5.08, 9.04], [7.59, 2.97, 2.23], [3.47, 9.71, 2.91], [6.38, 2.86, 8.51], [1.63, 6.35, 7.6], [3.52, 7.55, 9.6], [9.55, 7.78, 10.24], [6.3, 4.04, 0.25], [4.3, 4.97, 2.09], [9.62, 10.27, 9.74], [7.57, 9.04, 9.12], [9.44, 9.42, 3.32], [1.39, 9.2, 10.11], [7.31, 6.8, 0.04], [8.35, 3.67, 7.3], [1.75, 3.96, 7.27], [5.25, 2.76, 2.07], [9.87, 2.8, 1.91], [8.89, 0.67, 1.41], [8.38, 1.55, 6.12], [2.58, 3.17, 2.15], [3.83, 0.56, 6.84], [6.68, 1.76, 4.27], [5.32, 9.71, 4.86], [5.04, 6.01, 10.6], [9.02, 1.3, 3.64], [2.94, 3.76, 4.47], [0.91, 2.99, 9.19], [5.99, 4.83, 7.01], [1.41, 8.52, 3.36], [7.63, 10.21, 4.57], [10.44, 9.49, 1.28], [2.91, 7.59, 1.4], [3.72, 1.16, 1.34], [3.63, 7.62, 7.11], [8.64, 3.42, 4.53], [1.64, 2.02, 5.7], [0.71, 4.29, 0.65], [1.22, 6.82, 9.85], [5.92, 6.93, 8.44], [7.48, 8.11, 3.51], [1.33, 7.14, 5.48], [8.59, 4.73, 0.65], [5.51, 9.1, 7.37], [9.81, 5.02, 2.72], [6.8, 5.4, 2.12], [3.42, 9.67, 8.57], [3.4, 5.58, 5.86], [10.34, 2.53, 7.19], [6.04, 1.02, 6.45], [7.94, 9.07, 0.98], [2.74, 5.47, 0.39], [7.81, 0.95, 8.48]], "Fe": [[10.12, 0.02, 5.78], [3.67, 9.63, 0.51], [0.58, 7.28, 1.51], [7.7, 9.91, 6.79], [5.63, 8.53, 10.32], [8.03, 5.86, 4.13], [0.67, 3.17, 3.62], [3.71, 5.49, 8.39], [8.72, 8.06, 5.49], [8.17, 6.15, 6.93], [8.74, 7.05, 1.86], [10.17, 7.12, 3.82]], "Zr": [[10.17, 8.37, 7.73], [5.87, 7.12, 5.57], [4.16, 3.04, 6.95], [10.46, 4.95, 5.65], [5.29, 7.59, 2.39], [5.4, 0.47, 9.22], [3.65, 3.14, 10.15], [3.98, 1.33, 4.16], [0.94, 0.5, 3.46], [6.23, 0.07, 2.12], [10.0, 5.23, 8.8], [1.07, 1.29, 0.58], [1.29, 0.62, 8.13], [5.68, 4.13, 4.28], [8.97, 2.53, 9.97], [1.9, 5.73, 3.17], [2.42, 9.52, 5.78]]}}, "density": {"method": "The volume that VASP's r²SCAN gave after the learned potential's quench.", "known_error": "Against 31 measured amorphous metals it was 3% high on average, and its root-mean-square error in a change was 9%.", "g_per_cm3": 7.83}}